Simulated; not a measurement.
{"property": "XPS core-level shifts at a defect", "host": "4H-SiC", "formula": "SiC", "space_group": "P6_3mc", "defect": "an interstitial C next to an interstitial N", "symbol": "C_i–N_i(-1)", "charge": -1, "series": ["Core-level shifts of N in 4H-SiC", "Core-level shifts of the host's atoms around an interstitial guest next to an interstitial C in 4H-SiC"], "method": "Every value is calculated by DFT, and not measured, in the plane-wave PAW program VASP 6.6.1. The cell has 160 sites, on a lattice from r²SCAN in our DFT code, with one mean-value k-point, a cutoff of 410 eV and the PAW files C, N and Si_GW. The start is the lowest state of this charge in an earlier search of many sites, shapes and spins, in r²SCAN and HSE06. Its relaxation is in the meta-GGA r²SCAN, as a closed shell. That state's bonds, charges and core levels are used to choose at most three atoms, within 5.5 Å of the defect. On that structure, r²SCAN, the screened hybrid HSE06 and the GGA PBEsol give each one's binding energy as the difference of two total energies (ΔSCF), without and with a whole core hole. Its electron leaves the cell, the valence electrons relax, and the atoms and the other core electrons are held. The hole has no spin, and there is no spin–orbit coupling. Such an energy holds a constant of the PAW file, so only its shift is given, from a reference in the same supercell. Our own code aligns each cell with the perfect one by its far atoms' core levels, and takes out the potential of a charged defect's images, as Kumagai and Oba's point charges (Phys. Rev. B 89, 195205) in the crystal's calculated static permittivity. Bader charges are from critic2, with the smooth valence density summed in the whole density's basins, so they can differ from all-electron ones. The warm-ups start from neutral atoms' density, which in a charged cell draws a harmless warning from VASP's mixer (BRMIX).", "definitions": "A positive shift is to a higher binding energy. It's that between two peaks of one sample, with one Fermi level, in the limit of few defects. A defect that moves the Fermi level also moves all the peaks together, which isn't counted. A charged defect's own potential is counted, with no screening by free carriers or by a nearby defect of the other sign. The initial-state part is from the Kohn–Sham core level in the ground state, and the screening part is the rest, which is negative where the electrons screen the hole better than at the reference. The final state is the one that an SCF with a closed shell reached, and there are no satellites, widths or intensities. Few atoms lie beside a dilute defect, so a shift doesn't show that its peak could be seen. A small v is a vacancy.", "lab_check": "This method missed its lab check, whose mark was a mean miss of 25%. On 36 shifts of a host's atom with one or two known bonds changed, r²SCAN's mean miss was 0.63 eV, or 56% of the measured shifts' mean size (59% in HSE06 and 52% in PBEsol). Of the 34 that were measured at 0.3 eV or more, it gave 33 the right sign and 1 almost no shift, but it gave the smaller shift of Si–H in silicon the wrong sign. All are lines of O, C, Si, Ge or As, so no metal's line was checked, and none was measured at a lone defect in a bulk crystal. They are of the same bond at a surface, at an interface or in a film, where its strain, screening and charge differ. Our shift was too large in 13 of the 14 where our defect was charged (mostly O–H), and too small in 15 of the 22 where it was neutral. On 6 shifts between two forms of a guest, mostly in heavily doped or implanted samples, r²SCAN's mean miss was 2.55 eV (89%), with every sign right. Most of that miss is from two shifts in SiO₂ between forms of opposite charge, which it made about 2.5 times too large.", "known_error": "In our tests in r²SCAN, a cell about twice as large moved 35 shifts at 16 charged defects by a mean 0.02 eV (1.5% of their mean size) and at most 0.08, and 12 shifts at 6 neutral ones by a mean 0.04 eV (6%) and at most 0.15, at a deep defect in silicon. A cutoff of 600 eV with harder PAW files for the light elements moved 20 shifts by a mean 0.01 eV (0.7%). Like atoms' core levels in the perfect cells differ by up to 0.04 eV, and mostly by under 0.01, so a shift of under 0.1 eV means little. Searching 61 defects again, with three times the random moves, found a lower state at 7 of their 183 stable charges (4%).", "notes": ["In our tests on a few gas molecules, the frozen core of this PAW file for Si made Si 2p shifts about 10% larger than all-electron ΔSCF's in PySCF with bonds to F or Cl, and about 20% with bonds to O."], "lines": [{"line": "N 1s", "atom": "N1", "which": "the defect's own N", "neighbours_in_r²SCAN": "1 C at 1.45 Å and 2 Si at 1.65 to 1.71 Å", "Bader_charge_in_r²SCAN_e": -1.98, "against": "the line of N_C(+1) in the same crystal", "shift_eV": {"r²SCAN": -2.82, "HSE06": -2.88, "PBEsol": -2.59}, "agreement_between_methods": "The three methods agree on the sign. They span 0.29 eV, or 10% of their mean size.", "parts_in_r²SCAN_eV": {"initial_state": -3.15, "screening": 0.33}, "alignment_and_images_included_in_r²SCAN_eV": -0.58, "reference_sites_in_r²SCAN": [{"neighbours": "4 Si at 1.91 to 1.92 Å", "Bader_charge_e": -2.29}]}, {"line": "C 1s", "atom": "C2", "which": "part of the defect itself, on no site of C's own or sharing one", "neighbours_in_r²SCAN": "2 C at 1.52 to 1.56 Å and 2 Si at 1.72 to 1.97 Å", "Bader_charge_in_r²SCAN_e": -1.29, "against": "the mean line of C's sites in the perfect crystal", "shift_eV": {"r²SCAN": -1.08, "HSE06": -1.14, "PBEsol": -0.94}, "agreement_between_methods": "The three methods agree on the sign. They span 0.20 eV, or 19% of their mean size.", "parts_in_r²SCAN_eV": {"initial_state": -0.99, "screening": -0.09}, "alignment_and_images_included_in_r²SCAN_eV": -0.24, "reference_sites_in_r²SCAN": [{"share": 0.5, "neighbours": "4 Si at 1.88 to 1.90 Å", "Bader_charge_e": -2.73, "shift_from_the_mean_eV": -0.03}, {"share": 0.5, "neighbours": "4 Si at 1.89 Å", "Bader_charge_e": -2.73, "shift_from_the_mean_eV": 0.03}]}, {"line": "Si 2p", "atom": "Si6", "which": "the Si whose bonds the defect changes most, or one of several such, which is on or near a site of its own, 1.7 Å from the nearest part of the defect", "neighbours_in_r²SCAN": "1 N at 1.71 Å and 3 C at 1.72 to 1.83 Å", "Bader_charge_in_r²SCAN_e": 2.86, "against": "the line of Si on the same kind of site in the perfect crystal", "shift_eV": {"r²SCAN": -1.23, "HSE06": -1.27, "PBEsol": -1.18}, "shift_from_the_mean_line_of_all_its_sites_eV": {"r²SCAN": -1.22, "HSE06": -1.25, "PBEsol": -1.16}, "agreement_between_methods": "The three methods agree on the sign. They span 0.09 eV, or 7% of their mean size.", "parts_in_r²SCAN_eV": {"initial_state": -1.3, "screening": 0.07}, "alignment_and_images_included_in_r²SCAN_eV": -0.24, "reference_sites_in_r²SCAN": [{"share": 0.5, "neighbours": "4 C at 1.88 to 1.89 Å", "Bader_charge_e": 2.74, "shift_from_the_mean_eV": -0.02}, {"is_this_atom's": true, "share": 0.5, "neighbours": "4 C at 1.89 to 1.90 Å", "Bader_charge_e": 2.73, "shift_from_the_mean_eV": 0.02}]}], "structure_in_r²SCAN": {"shape": "One N lies 0.82 Å from a 4-fold site of C, with 1 C at 1.45 Å and 2 Si at 1.65 to 1.71 Å. One C lies between the sites, with 2 C at 1.52 to 1.56 Å and 2 Si at 1.72 to 1.97 Å. Those two atoms are 2.29 Å apart. Of the host's other atoms, these have drawn apart: Si–C from 1.89 to 2.73 Å and Si–C from 1.89 to 2.87 Å. The site of C that holds C and N is of kind 2 of 2, which has 4 Si at 1.89 Å in the perfect crystal.", "largest_force_eV_per_Å": 0.03, "triplet_above_the_closed_shell_at_this_structure_and_k_point_eV": 1.62, "nearest_and_most_shifted_atoms": {"columns": "atom, x, y and z (Å from the defect's middle), Bader charge (e), and initial-state shift (eV; C 1s, N 1s and Si 2p) from its own site in the perfect crystal, or for one of the defect's own atoms from its reference", "rows": ["N1 -0.649 0.823 0.459 -1.98 -3.15", "C2 0.649 -0.823 -0.459 -1.29 -0.99", "C3 0.512 0.729 -0.402 -0.96 +0.27", "C4 1.792 -1.798 -0.205 -2.07 -0.73", "Si5 -1.891 1.892 0.642 +2.84 -0.63", "Si6 -0.590 -0.866 0.738 +2.86 -1.30", "Si7 1.458 -1.708 -2.018 +2.79 -0.67", "Si8 0.061 0.893 -2.163 +2.75 -0.78", "Si9 1.687 1.803 0.469 +2.74 -0.80", "Si10 -0.138 0.924 2.946 +2.71 -0.04", "C11 -1.748 1.863 2.508 -2.75 -0.62", "C12 1.587 0.024 -2.783 -2.75 -0.85", "Si13 3.161 -0.873 0.503 +2.76 -0.71", "C14 -3.304 0.924 -0.101 -2.75 -0.45", "C15 -0.153 -0.928 2.515 -2.77 -0.45", "C16 -1.883 -1.845 -0.062 -2.80 -0.74", "C17 3.026 -2.663 -2.682 -2.73 -0.78"]}, "references": {"N_C(+1)": "One N lies on a 4-fold site of C, with 4 Si at 1.91 to 1.92 Å. The site of C that holds N is of kind 1 of 2, which has 4 Si at 1.88 to 1.90 Å in the perfect crystal."}, "primitive_cell_Å": ["3.0779 0.0000 0.0000", "-1.5390 2.6655 0.0000", "0.0000 0.0000 10.0772"], "supercell_matrix": [[0, 4, 0], [2, -1, -1], [-5, -2, 0]], "nearest_image_Å": 12.3}, "run_times": ["r²SCAN relaxation in VASP, with core levels and a triplet's single point, 2 runs (160 to 162 atoms): 338 to 446 s each on 16 vCPUs (AMD EPYC).", "r²SCAN relaxation of the perfect cell in VASP, with core levels and Bader charges (160 atoms): 369 s on 16 vCPUs (AMD EPYC).", "r²SCAN single point in VASP, and its Bader charges in critic2, 3 runs (160 to 162 atoms): 228 to 315 s each on 16 vCPUs (AMD EPYC).", "r²SCAN single points without a core hole and with each, in VASP, from a semilocal warm-up, 4 runs (160 to 162 atoms): 234 to 752 s each on 16 vCPUs (AMD EPYC, Intel Xeon).", "HSE06 single point without a core hole, in VASP, from a semilocal warm-up, 3 runs (160 to 162 atoms): 651 to 757 s each on 16 vCPUs (AMD EPYC).", "HSE06 single point with a core hole, in VASP, from a semilocal warm-up, 8 runs (160 to 162 atoms): 397 to 882 s each on 16 vCPUs (AMD EPYC).", "PBEsol single points without a core hole and with each, in VASP, from a semilocal warm-up, 4 runs (160 to 162 atoms): 180 to 561 s each on 16 vCPUs (AMD EPYC).", "PBEsol single point without a core hole, in VASP, from a semilocal warm-up (160 atoms): 72 s on 16 vCPUs (AMD EPYC)."]}